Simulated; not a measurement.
{"formula": "BaSrRhO3", "space_group": "C2/m", "property": "phonon spectrum", "method": {"name": "harmonic phonons by finite displacements in r²SCAN", "program": "The DFT code for the forces and phonopy 4.13 for the interpolation, with our own scripts for the force constants and sums", "known_error": "In our tests on crystals that r²SCAN makes magnetic metals, the highest optical frequency at Γ, without any longitudinal shift, was typically 4% from the measured one and at worst 19% (12 crystals), but it gave a stable ferromagnet (hcp Co) a large imaginary mode in two programs."}, "notes": ["The force constants are from frozen waves at 6 distinct wavevectors, on a superlattice that is at least 7 Å across.", "The electrons are smeared by 0.15 eV, which weakens any anomaly that comes from the Fermi surface.", "On a superlattice under 10 Å across the displacements may be off by 5% or more, since it has few of the long waves on which they rest.", "The sums over the modes are given whether or not the crystal survives to each temperature, and leave out anharmonicity, thermal expansion, the electrons' part and the spins' part.", "The k-points can move a metal's low modes far: in our tests a denser mesh raised one by half in one metal, and made a large imaginary one real in another.", "The spectrum is that of this magnetic state, and weak moments that the real metal lacks could hide an instability.", "An instability that the Fermi surface causes between the calculated wavevectors could be missed, as could a weak one to a uniform strain.", "The Debye temperature is that of a Debye spectrum with the same mean frequency, and can lie far from the usual one, which rests on the sound waves.", "The dispersion's lines are in the reciprocal axes of the conventional cell, and run from Γ up to the wave that doubles the primitive cell. A point with * is interpolated, which is least sure for the lowest branches, and can make a real mode imaginary. On a superlattice under 10 Å across, a low mode with * can be off by half or more, as one was in our test of HfVGe.", "Wavevectors q are in the reciprocal axes of the conventional cell.", "The remaining notes are on the crystal's structure and ground state.", "Without a U, r²SCAN can turn an insulating oxide or halide with moments into a metal.", "r²SCAN can give a metal moments that are too large, or that the real one lacks, and can choose the wrong order."], "caution": "Some of these results are doubtful; see the notes after them.", "values": {"has_imaginary_modes": false, "highest_frequency_cm-1": 662, "optical_frequencies_at_gamma_cm-1": [77, 86, 95, 99, 109, 112, 114, 119, 132, 135, 147, 167, 173, 180, 188, 198, 249, 267, 287, 292, 298, 307, 308, 333, 341, 350, 356, 409, 445, 463, 496, 661, 662], "frequencies_at_zone_boundary_cm-1": {"q = (0, 0, 1/2)": [54, 56, 59, 59, 81, 92, 101, 108, 113, 117, 126, 127, 131, 132, 169, 173, 184, 185, 253, 267, 275, 279, 281, 282, 319, 322, 324, 327, 353, 355, 416, 427, 481, 489, 661, 662], "q = (1, 0, 0)": [60, 64, 64, 73, 88, 95, 95, 107, 112, 113, 123, 123, 135, 138, 154, 171, 180, 182, 196, 257, 259, 287, 292, 298, 309, 314, 332, 341, 350, 363, 438, 455, 462, 510, 661, 662], "q = (1, 0, 1/2)": [64, 66, 74, 78, 84, 92, 97, 102, 116, 128, 129, 133, 133, 148, 153, 160, 172, 176, 255, 263, 275, 277, 277, 284, 318, 322, 324, 324, 358, 359, 438, 453, 479, 490, 661, 662], "q = (1/2, 1/2, 0)": [69, 91, 92, 102, 102, 115, 122, 128, 141, 144, 144, 150, 151, 164, 179, 188, 194, 196, 213, 215, 228, 233, 239, 245, 287, 289, 315, 345, 366, 388, 424, 429, 452, 454, 619, 632], "q = (1/2, 1/2, 1/2)": [89, 92, 95, 101, 111, 114, 120, 127, 131, 140, 143, 146, 149, 163, 181, 188, 200, 205, 208, 210, 219, 236, 238, 248, 280, 298, 344, 344, 367, 368, 434, 437, 441, 442, 624, 636]}, "dispersion_cm-1": {"(ζ, 0, 0)": {"ζ = 0": [0, 0, 0, 77, 86, 95, 99, 109, 112, 114, 119, 132, 135, 147, 167, 173, 180, 188, 198, 249, 267, 287, 292, 298, 307, 308, 333, 341, 350, 356, 409, 445, 463, 496, 661, 662], "ζ = 1/2*": [32, 35, 67, 75, 86, 91, 101, 105, 110, 111, 115, 133, 134, 144, 160, 174, 182, 185, 197, 253, 263, 287, 292, 298, 304, 311, 332, 347, 350, 360, 422, 444, 466, 505, 661, 662], "ζ = 1": [60, 64, 64, 73, 88, 95, 95, 107, 112, 113, 123, 123, 135, 138, 154, 171, 180, 182, 196, 257, 259, 287, 292, 298, 309, 314, 332, 341, 350, 363, 438, 455, 462, 510, 661, 662]}, "(0, ζ, 0)": {"ζ = 0": [0, 0, 0, 77, 86, 95, 99, 109, 112, 114, 119, 132, 135, 147, 167, 173, 180, 188, 198, 249, 267, 287, 292, 298, 307, 308, 333, 341, 350, 356, 409, 445, 463, 496, 661, 662], "ζ = 1/2*": [69, 91, 91, 100, 107, 112, 124, 124, 141, 144, 147, 149, 151, 163, 180, 186, 194, 201, 215, 215, 228, 229, 237, 243, 288, 292, 312, 345, 369, 384, 424, 428, 452, 455, 619, 632], "ζ = 1": [60, 64, 64, 73, 88, 95, 95, 107, 112, 113, 123, 123, 135, 138, 154, 171, 180, 182, 196, 257, 259, 287, 292, 298, 309, 314, 332, 341, 350, 363, 438, 455, 462, 510, 661, 662]}, "(0, 0, ζ)": {"ζ = 0": [0, 0, 0, 77, 86, 95, 99, 109, 112, 114, 119, 132, 135, 147, 167, 173, 180, 188, 198, 249, 267, 287, 292, 298, 307, 308, 333, 341, 350, 356, 409, 445, 463, 496, 661, 662], "ζ = 1/4*": [30, 30, 53, 73, 82, 84, 102, 112, 115, 116, 124, 131, 133, 136, 167, 174, 183, 186, 219, 261, 271, 285, 289, 294, 306, 311, 329, 339, 352, 355, 411, 436, 473, 493, 661, 662], "ζ = 1/2": [54, 56, 59, 59, 81, 92, 101, 108, 113, 117, 126, 127, 131, 132, 169, 173, 184, 185, 253, 267, 275, 279, 281, 282, 319, 322, 324, 327, 353, 355, 416, 427, 481, 489, 661, 662]}}, "density_of_states": {"bin_width_cm-1": 40, "percent_of_modes": [0, 5, 17, 16, 10, 9, 8, 7, 9, 3, 5, 5, 1, 0, 0, 2, 3]}, "mean_frequency_cm-1": 247, "mean_frequency_by_element_cm-1": {"Ba": 106, "Sr": 139, "Rh": 189, "O": 348}, "debye_temperature_of_the_mean_frequency_K": 473, "widest_gap_cm-1": 109, "branch_groups": [{"branches": 30, "range_cm-1": [0, 388], "kinetic_energy_percent": {"O": 41, "Ba": 20, "Sr": 20, "Rh": 19}}, {"branches": 4, "range_cm-1": [409, 510], "kinetic_energy_percent": {"O": 94}}, {"branches": 2, "range_cm-1": [619, 662], "kinetic_energy_percent": {"O": 93}}], "zero_point_energy_meV_per_atom": 45.8, "vibrational_free_energy_meV_per_atom": {"50 K": 46, "100 K": 43, "200 K": 29, "298 K": 5, "600 K": -107, "1000 K": -314}, "vibrational_entropy_J_per_K_mol_atoms": {"50 K": 2.2, "100 K": 8.1, "200 K": 18.9, "298 K": 27.0, "600 K": 43.2, "1000 K": 55.6}, "isochoric_heat_capacity_J_per_K_mol_atoms": {"50 K": 5.1, "100 K": 12.0, "200 K": 18.9, "298 K": 21.7, "600 K": 24.0, "1000 K": 24.6}, "isochoric_specific_heat_at_298_K_J_per_g_K": 0.346, "mean_on_site_force_constant_N_per_m": {"Ba": 103, "Sr": 110, "Rh": 289, "O": 132}, "rms_displacement_along_one_axis_at_298_K_Å": {"Ba": 0.081, "Sr": 0.079, "Rh": 0.066, "O": 0.09}, "rms_displacement_along_one_axis_at_0_K_Å": {"Ba": 0.036, "Sr": 0.039, "Rh": 0.033, "O": 0.06}, "rms_displacement_by_axis_at_298_K_Å": {"Ba": {"a": 0.077, "b": 0.085, "c": 0.082}, "Sr": {"a": 0.076, "b": 0.082, "c": 0.08}, "Rh": {"a": 0.065, "b": 0.059, "c": 0.074}, "O": {"a": 0.083, "b": 0.081, "c": 0.104}}}, "structure": {"cell": {"a": 13.693, "b": 3.893, "c": 7.561, "beta": 105.91}, "sites": [["Ba", "4i", 0.1446, 0, 0.0747], ["Sr", "4i", 0.1501, 0, 0.5723], ["Rh", "4i", 0.5, 0, 0.2687], ["O", "4i", 0.0002, 0, 0.7287], ["O", "4i", 0.3412, 0, 0.6558], ["O", "4i", 0.3423, 0, 0.1876]], "relaxed_in": "r²SCAN", "starting_structure": "a calculated one from the Alexandria database"}, "ground_state": {"method": "r²SCAN", "program": "dft", "energy_above_hull_meV_per_atom": 29, "magnetic_order": "ferromagnetic", "kind_of_order_is_decided_in_this_method": false}, "notes_on_the_results": {"notes": ["The zone's boundary is listed only where a wave doubles the cell. The softest mode there has 78% of its kinetic energy on Ba and 14% on Rh, and moves the atoms mostly along b. Ba moves furthest.", "It's calculated as a metal, without LO–TO splitting, so if the real crystal has a gap, the top of each band of modes may be too low.", "The forces are those of its calculated ferromagnetic order at 0 K.", "The remaining notes are on the crystal's structure and ground state.", "The magnetic order is undecided, since the lowest states are too close to rank with confidence.", "The ground state leaves out spin–orbit coupling, which is strong on Rh, and can change or remove the moments, and with them the order and any gap."]}, "run_times": {"this_property": ["r²SCAN single point, 97 runs (spin-polarised): from 28 s (12 atoms, 384 k-points) to 5.7 min (24 atoms, 192 k-points) on 16 vCPUs, summing to 2.2 h.", "phonopy, phonon spectrum and thermal properties from given force constants (12 atoms): 2 s on 4 vCPUs (AMD EPYC).", "phonopy, phonon density of states from given force constants (12 atoms): 2 s on 4 vCPUs (AMD EPYC).", "phonopy, phonon dispersion from given force constants (12 atoms): 2 s on 4 vCPUs (AMD EPYC).", "Together these used 34 vCPU-hours."]}}